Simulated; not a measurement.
{"material": "amorphous Fe₇₃Hf₁₅Si₁₂", "nominal_atomic_percent": {"Fe": 73.0, "Hf": 15.0, "Si": 12.0}, "how_its_cells_were_made": "The learned potential PET-OMat-S 1.0 cooled 4 melts of about 100 atoms (starting temperature 1900 to 2100 K) at 21 to 24 K/ps, with its pressure corrected to DFT's, to 45% of their starting temperature, and then to 300 K in a few ps. VASP, in r²SCAN at one k-point, with collinear spin from a ferromagnetic start, then relaxed each glass's atoms and volume at 0 K. So fast a quench leaves more disorder than a real glass has, and the composition may really crystallise or unmix.", "cell": "Number 4 of 4. One cell's values scatter about the glass's.", "atoms_in_the_cell": {"Fe": 73, "Hf": 15, "Si": 12}, "structure": {"method": "A learned potential's quench, relaxed in r²SCAN by VASP.", "cubic_cell_side_angstrom": 10.987, "positions_angstrom": {"Fe": [[7.97, 4.95, 10.05], [2.13, 1.82, 2.42], [4.53, 2.79, 2.69], [1.62, 2.79, 0.32], [2.05, 2.16, 8.99], [1.68, 0.41, 4.53], [6.68, 3.34, 8.72], [4.04, 0.84, 1.32], [8.92, 3.26, 1.46], [5.08, 5.22, 1.68], [9.69, 7.0, 4.3], [3.57, 0.6, 6.14], [10.55, 2.03, 8.53], [4.72, 9.47, 2.62], [7.49, 5.4, 1.32], [10.66, 1.51, 10.95], [3.15, 9.39, 4.67], [5.61, 5.54, 9.67], [9.68, 9.43, 2.92], [8.07, 1.52, 7.66], [9.2, 0.09, 9.49], [1.9, 8.13, 7.98], [8.8, 1.73, 3.88], [5.89, 7.41, 7.44], [5.27, 2.12, 7.42], [4.01, 8.88, 6.93], [6.14, 0.79, 2.98], [2.27, 7.25, 5.68], [6.98, 3.14, 3.06], [7.36, 5.46, 7.72], [10.39, 0.12, 4.67], [5.33, 4.87, 4.07], [0.87, 6.38, 9.17], [10.05, 0.07, 7.07], [2.79, 4.44, 2.41], [3.78, 3.49, 0.41], [0.28, 3.53, 2.12], [5.26, 4.65, 6.77], [8.57, 7.3, 6.68], [4.17, 3.63, 9.0], [1.28, 9.81, 6.43], [6.01, 7.1, 3.19], [10.84, 0.93, 2.3], [9.84, 5.54, 1.99], [3.9, 9.56, 0.28], [1.91, 0.36, 0.07], [9.8, 2.36, 6.16], [4.62, 7.28, 5.21], [10.53, 9.95, 0.45], [3.56, 6.05, 10.94], [7.85, 5.48, 3.64], [7.58, 8.26, 4.63], [0.78, 8.53, 4.35], [5.81, 9.51, 9.39], [1.21, 5.72, 1.0], [7.06, 9.43, 2.48], [4.89, 2.59, 5.02], [0.58, 10.91, 9.09], [1.22, 1.42, 6.66], [9.57, 3.95, 3.92], [7.98, 9.4, 10.61], [5.62, 9.81, 5.03], [9.65, 6.04, 8.39], [5.98, 10.68, 0.63], [0.22, 7.68, 2.17], [7.62, 7.45, 9.19], [4.55, 1.31, 9.96], [6.86, 0.68, 9.57], [6.66, 0.96, 5.68], [8.55, 2.42, 10.06], [2.56, 2.79, 4.59], [3.23, 5.04, 5.13], [9.48, 5.12, 5.97]], "Hf": [[1.64, 8.31, 10.75], [6.28, 2.86, 0.45], [3.22, 7.11, 2.72], [7.69, 9.7, 7.35], [9.68, 7.17, 10.96], [1.88, 9.99, 2.32], [10.52, 4.23, 10.35], [3.4, 5.97, 7.75], [10.3, 8.71, 8.51], [3.06, 10.47, 8.75], [8.37, 0.59, 1.29], [5.98, 7.69, 0.55], [7.37, 3.49, 5.75], [0.75, 4.22, 7.18], [0.82, 5.49, 4.06]], "Si": [[3.22, 3.11, 6.81], [5.4, 10.85, 7.47], [2.13, 4.56, 9.78], [6.75, 6.2, 5.56], [4.13, 7.92, 9.38], [7.97, 10.59, 4.31], [9.76, 9.05, 5.64], [9.03, 3.78, 8.01], [8.33, 7.48, 2.34], [0.1, 6.91, 6.54], [0.3, 2.37, 4.32], [3.91, 0.59, 3.74]]}}, "density": {"method": "The volume that VASP's r²SCAN gave after the learned potential's quench.", "known_error": "Against 31 measured amorphous metals it was 3% high on average, and its root-mean-square error in a change was 9%.", "g_per_cm3": 8.88}}